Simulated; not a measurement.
{"series": "Capture at the levels of C_Ge–P_Ge in germanium", "what_changes": "the charge", "about": "These values are gathered from the members' own records, and the series may have further members that aren't given here. A pair of members is compared in the methods that have both. The methods disagree on it if two put it in opposite orders, each by more than any stated margin, and it's otherwise too close to tell if one is within that margin. Signs are counted likewise. A percentage is null where the mean size is within the margin. Agreement between methods doesn't show that they're right.", "quantities": [{"quantity": "the level above the valence band, in eV", "methods_and_checks": ["DFT, in supercells of 120 to 224 sites, with the screened hybrid HSE06, r²SCAN with 1/ε∞ of exact exchange (DD-r²SCAN), the middle-range hybrid HISS and plain r²SCAN. Each has its own band edges and its own curves, along the line between the two charges' minima. A small v is a vacancy. HSE06's levels passed their lab check, missing 55 measured ones, mostly in Si, Ge and GaN, by 0.13 eV on average (10% of the gap), while HISS's and r²SCAN's failed it. HSE06's differences within a host missed by 0.14 eV, nearly their own mean size, its only three in oxides were about 0.4 eV too shallow, and no gate oxide or silicon nitride was checked."], "members": [{"member": "(+1/0)", "note": "Its own record has further notes.", "HSE06": 0.45, "DD-r²SCAN": 0.27, "HISS": 0.42}, {"member": "(0/-1)", "note": "Its own record has further notes.", "DD-r²SCAN": 0.56, "HISS": 0.85}]}, {"quantity": "the mean of the two charges' relaxation energies, in eV", "methods_and_checks": ["DFT, in supercells of 120 to 224 sites, with the screened hybrid HSE06, r²SCAN with 1/ε∞ of exact exchange (DD-r²SCAN), the middle-range hybrid HISS and plain r²SCAN. Each has its own band edges and its own curves, along the line between the two charges' minima. A small v is a vacancy. These missed their lab check: 20 in HSE06, mostly in GaN, were too large by 0.17 eV on average (53% of their mean), as an offset and not a factor, though changes within a host were good to 28%."], "members": [{"member": "(+1/0)", "note": "Its own record has further notes. HSE06's, DD-r²SCAN's, HISS's and r²SCAN's rest on an extended curve."}, {"member": "(0/-1)", "note": "Its own record has further notes."}]}, {"quantity": "the classical barrier to capturing an electron, in eV, where the level is in the gap and the curves give one under 2.5", "methods_and_checks": ["DFT, in supercells of 120 to 224 sites, with the screened hybrid HSE06, r²SCAN with 1/ε∞ of exact exchange (DD-r²SCAN), the middle-range hybrid HISS and plain r²SCAN. Each has its own band edges and its own curves, along the line between the two charges' minima. A small v is a vacancy. These missed their lab check: half of 16 in HSE06 were 0.12 to 2.3 eV where the measured activation energy is under 0.09, so a high one doesn't show that the real capture is slow."], "members": [{"member": "(+1/0)", "note": "Its own record has further notes. HSE06's, DD-r²SCAN's, HISS's and r²SCAN's rest on an extended curve.", "HSE06": 0.07, "DD-r²SCAN": 0.01, "HISS": 0.04, "r²SCAN": 0.08}, {"member": "(0/-1)", "note": "Its own record has further notes. HSE06's and DD-r²SCAN's rest on an extended curve.", "HSE06": 0.01, "DD-r²SCAN": 0.0, "HISS": 0.0, "r²SCAN": 0.01}], "agreement": {"margin": 0.03, "all methods": {"on_each_member's_sign": {"agree": 0, "disagree": 0, "too_close_to_tell": 2}, "on_each_pair's_order": {"agree": 0, "disagree": 0}}, "DD-r²SCAN against HSE06": {"on_each_member's_sign": {"agree": 0, "disagree": 0, "too_close_to_tell": 2}, "on_each_pair's_order": {"agree": 0, "disagree": 0}, "mean_difference": -0.035, "mean_absolute_difference_as_percent_of_the_mean_size": 87.5, "mean_absolute_difference_in_changes_between_members_as_percent_of_their_mean_size": 83.3}, "HISS against HSE06": {"on_each_member's_sign": {"disagree": 0}, "on_each_pair's_order": {"disagree": 0}, "mean_difference": -0.02, "mean_absolute_difference_as_percent_of_the_mean_size": 50.0, "mean_absolute_difference_in_changes_between_members_as_percent_of_their_mean_size": 33.3}, "r²SCAN against HSE06": {"on_each_member's_sign": {"disagree": 0}, "on_each_pair's_order": {"disagree": 0}, "mean_difference": 0.005, "mean_absolute_difference_as_percent_of_the_mean_size": 12.5, "mean_absolute_difference_in_changes_between_members_as_percent_of_their_mean_size": 16.7}}}, {"quantity": "the classical barrier to capturing a hole, in eV, where the level is in the gap and the curves give one under 2.5", "methods_and_checks": ["DFT, in supercells of 120 to 224 sites, with the screened hybrid HSE06, r²SCAN with 1/ε∞ of exact exchange (DD-r²SCAN), the middle-range hybrid HISS and plain r²SCAN. Each has its own band edges and its own curves, along the line between the two charges' minima. A small v is a vacancy. These missed their lab check: half of 16 in HSE06 were 0.12 to 2.3 eV where the measured activation energy is under 0.09, so a high one doesn't show that the real capture is slow."], "members": [{"member": "(+1/0)", "note": "Its own record has further notes."}, {"member": "(0/-1)", "note": "Its own record has further notes. HSE06's is 0.4 to 0.7, by where the extension begins. DD-r²SCAN's, HISS's and r²SCAN's rest on an extended curve. In HSE06 the range of the hole's barrier includes an extension from a point at which two orbitals seem to mix, which tends to be too high."}]}]}